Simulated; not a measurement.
{"formula": "V2O2(OH)3", "space_group": "Cm", "property": "effective masses", "method": {"name": "r²SCAN+U+rVV10 without spin–orbit coupling or phonons, as the bare bands' conductivity masses, averaged over each edge's carriers at 300 K", "program": "The DFT code and BoltzTraP2 26.3.1"}, "notes": ["The layers lie in the ab plane.", "A carrier's mass is the harmonic mean over directions.", "The distance to the next band is the least at one k-point, among the states within 0.1 eV of the edge.", "The moments are held in their order, which a real crystal may have lost at 300 K. Another order, even of nearly the same energy, can halve or double a heavy mass.", "Values are capped at 50 mₑ. A heavier mass is only rough, and the interpolation's noise can make it far too light.", "These masses can depend strongly on the U, and with the same U two codes differed by a quarter in one of our tests. Real carriers in such a crystal may hop as small polarons, which are left out.", "The remaining notes are on the crystal's structure and ground state.", "In our tests on oxides, the gap in r²SCAN with a U missed measured ones by 0.5 eV on average, and was about as often too wide as too narrow.", "r²SCAN+U+rVV10 can choose the wrong magnetic order, or give one to a crystal that really has none."], "caution": "Some of these results are doubtful; see the notes after them.", "structure": {"cell": {"a": 12.123, "b": 2.996, "c": 4.757, "beta": 99.38}, "sites": [["V", "2a", 0, 0, 0], ["V", "2a", 0.2746, 0, 0.8092], ["O", "2a", 0.1286, 0, 0.9129], ["O", "2a", 0.437, 0, 0.7314], ["O", "2a", 0.5245, 0, 0.2831], ["O", "2a", 0.7321, 0, 0.5197], ["O", "2a", 0.8333, 0, 0.051], ["H", "2a", 0.4635, 0, 0.5402], ["H", "2a", 0.6049, 0, 0.3817], ["H", "2a", 0.7744, 0, 0.3575]], "relaxed_in": "r²SCAN+U+rVV10 (U = 1 eV on V)", "starting_structure": "a calculated one from the Materials Project"}, "values": {"electron_mass_mₑ": 7.5, "electron_masses_by_direction_mₑ": {"along b": 3.0, "at 17° from [101]": 17, "at 30° from [10−1]": "over 50"}, "electron_mass_within_layers_mₑ": 5.4, "electron_density_of_states_mass_mₑ": 11, "effective_density_of_conduction_states_at_300_K_per_cm3": 9e+20, "distance_to_the_next_conduction_band_of_its_spin_eV": 0.12, "hole_mass_mₑ": 6.7, "hole_masses_by_direction_mₑ": {"at 3° from c": 4.4, "along b": 5.8, "at 3° from the normal to the bc plane": 22}, "hole_mass_within_layers_mₑ": 8.8, "hole_density_of_states_mass_mₑ": 7.9, "effective_density_of_valence_states_at_300_K_per_cm3": 5.6e+20, "distance_to_the_next_valence_band_of_its_spin_eV": 0.13}, "ground_state": {"method": "r²SCAN+U+rVV10", "program": "dft", "energy_above_hull_meV_per_atom": 6, "magnetic_order": "antiferromagnetic"}, "notes_on_the_results": {"notes": ["Electrons: 2.99 mₑ along b, 16.7 at 17° from [101] and 250 at 30° from [10−1], with a harmonic mean of 7.53. Within the layers the mass runs from 2.99 mₑ along b to 27.1 along a, with a harmonic mean of 5.38. Their density-of-states mass, with all bands and valleys, is 10.9 mₑ. At the edge's own wavevector, the next band of its spin lies 0.24 eV higher. Among the states within 0.1 eV of the edge, that vertical distance falls to about 0.12 eV.", "The gap of these bands, 1.36 eV, is well under HSE06's, 2.57, but HSE06 can overstate the gaps of such compounds, so either may be the nearer.", "The magnetic cell is twice as large as the crystal's primitive cell. That folds the bands, so the next band can be the same one, brought from another wavevector."], "on_the_method": {"known_error": "We have no test on magnets or on bands as narrow as its electrons' and holes', whose masses depend strongly on the functional and the U, and whose real carriers often hop as small polarons."}}, "run_times": {"this_property": ["r²SCAN+U+rVV10 single point with band energies, 5 runs (20 atoms, 245 k-points, spin-polarised): from 18 s (bands at 1 k-point) to 60 s (bands at 170 k-points) on 16 vCPUs (Intel Xeon), summing to 3.9 min.", "BoltzTraP2, band interpolation and Boltzmann transport (20 atoms, 10 bands, 436 irreducible k-points): 10 s on 4 vCPUs (Intel Xeon).", "Together these used 64 vCPU-minutes."]}}